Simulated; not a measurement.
{"formula": "BeAl2S4", "space_group": "I-42m", "property": "orbital make-up of the electronic states", "method": {"name": "r²SCAN, with Löwdin's projections of the states", "program": "our DFT code", "known_error": "In our tests on 61 crystals, our DFT code and VASP agreed within 0.05 eV on a centre and 1 point on a share nine times in ten, but another choice of orbitals often changes a share by 10 to 60% of itself, and typically moves a centre by 0.1 eV, or by 0.3 for an early metal's d and 0.7 for a metal's p."}, "notes": ["Our DFT code projects the states on free atoms' orbitals, made orthogonal by Löwdin's method, and our own script averages over energy, so counts and shares are approximate.", "A shell's centre is the mean energy of the middle 80% of its filled states, over all its element's atoms, and its marks are the means around their 10% and 90% points. Its count includes its share of the bonds, so a formally empty shell has one too.", "Energies are from the valence-band top, and states are counted down to −17 eV. A shell may have gaps between its marks, so its centre is a mean and needn't be a level. Weight in a distant band can pull a mark far out, and the centre too.", "The shares of the highest filled and the lowest empty state are means over any states that are degenerate with them. Those within 0.3 eV can differ, since a flatter band nearby can outweigh that state.", "The remaining notes are on the crystal's structure and ground state.", "The gap in r²SCAN is typically 20 to 30% too narrow, by our tests."], "caution": "Some of these results are doubtful; see the notes after them.", "structure": {"cell": {"a": 5.167, "c": 10.083}, "sites": [["Be", "2a", 0, 0, 0], ["Al", "4d", 0, 0.5, 0.25], ["S", "8i", 0.2407, 0.2407, 0.1173]], "relaxed_in": "r²SCAN", "starting_structure": "a calculated one, made by putting other elements into a structure from the Materials Project or the Crystallography Open Database and relaxing it with the learned potential PET-OMat"}, "values": {"filled_shells": {"Al 3p": {"electrons_per_atom": 1.6, "centre_eV": null, "lower_mark_eV": null, "upper_mark_eV": -1.6}, "S 3p": {"electrons_per_atom": 4.7, "centre_eV": -2.2, "lower_mark_eV": -4.8, "upper_mark_eV": -0.3}}, "shares_within_0.3_eV_of_the_valence_band_top_percent": {"S 3p": 94, "Al 3p": 2, "the rest": 4}, "shares_within_0.3_eV_of_the_conduction_band_bottom_percent": {"Al 3p": 56, "S 3p": 4, "the rest": 41}, "shares_of_the_highest_filled_state_percent": {"S 3p": 96, "Al 3p": 1, "the rest": 3}, "shares_of_the_lowest_empty_state_percent": {"Al 3p": 61, "S 3p": 1, "the rest": 38}}, "ground_state": {"method": "r²SCAN", "program": "our DFT code", "energy_above_hull_meV_per_atom": 0, "magnetic_order": "none"}, "notes_on_the_results": {"notes": ["Part of Al 3p lies far down, among the s bands, which pull its lower mark down to −12.4 eV, and can pull its centre too, which comes out at −5.72 eV, so neither is given as a value.", "The rest of the states lies in shells that aren't named, such as most elements' outer s, or in no orbital, as between the atoms. At the conduction-band bottom it is so large that the named shells are a poor description.", "The remaining notes are on the crystal's structure and ground state.", "Only estimates put some other structures of this formula higher, so one may still be lower. They rest partly on a stored DFT result in our DFT code's r²SCAN+rVV10, shifted by a fit to the scale of our DFT code's r²SCAN, and partly on a structure that a learned potential relaxed, and DFT didn't."]}, "run_times": {"this_property": ["Our DFT code, r²SCAN single point with density of states (7 atoms, 6×6×6 k-mesh, 12×12×12 k-mesh for the density of states): 8 s on 16 vCPUs (AMD EPYC)."]}}